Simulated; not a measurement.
{"material": "Ce(001) on Ta₂C(01−11) (anti-CdI₂ structure)", "family": "metal films on conducting carbides and nitrides", "design": {"metal": "Ce(001)", "substrate": "Ta2C(01-11)"}, "interface": "Ce(001) on Ta₂C(01−11) (anti-CdI₂ structure)", "metal_structure": "fcc", "model": "A clean film on a clean face, at 0 K. It is strained to a common cell with at least six of its atoms to a layer, and never to a smaller one or a multiple of that, even where the two lattices match, so it usually meets the face at many different sites. The work of adhesion is the work to part them, or twice the metal's surface energy if that is less. The contact angle follows from it by the Young–Dupré equation.", "method": "r²SCAN+rVV10 with PAW at 450 eV, in the DFT code. The learned potential PET-MAD searched for the face's reconstruction and the film's placing, and DFT relaxed the lowest that it found, with the ceramic's lower half held and the film's outer layers rigid. There is no dipole correction. Each material's crystal and surface energy, and an insulator's band edges, were calculated once beforehand, and aren't among this design's timed runs.", "check_against_measurements": {"summary": "The work of adhesion was compared with published wetting, mostly read at second hand (Samsonov 1980, Xiao 1996, Nicholas 1998, Frage 2002, and others). Nearly all is of liquid drops, whose works were divided by 0.78, the median ratio of the liquids' measured tensions to the calculated surface energies. Only six pairs on these crystals were scored, too few for a verdict. Changes between Ag, Cu, Co and Ni on TiN were 0.89 J/m² off, against 1.68 for predicting none. The one change of substrate was 2.7 J/m² off, against a single doubtful angle for Co on ZrN, so the least change is supported only for a change of metal. On TiN and TiC, Ag, Cu, Co and Sn came out 0.5 to 1.2 J/m² too high. Pairs that reacted in the laboratory or were disputed were left out, though some are allowed here, such as Co on TiC. The angle was not scored, and the height is unchecked. Those six are all on the rock salt structure. Two that were found later, Cu on Mo₂C and Ag on Ti₂SnC, were missed by 0.1 and 0.2 J/m². The second was calculated to wet fully, so its value is just twice silver's surface energy. The other structures are unchecked, as are films of Sb, Bi and compounds.", "properties": {"work of adhesion": {"bar": "missed, with an error in a change of 1.30 J/m² where at most 0.45 was allowed, on 4 independent changes where 8 were needed", "least_change_taken_as_resolved": "1.5 J/m²"}}}, "caution": "Some of these results are doubtful; see the notes after them.", "work_of_adhesion_J_per_m2": 2.92, "work_to_part_J_per_m2": 3.12, "work_to_part_before_sides_relax_J_per_m2": 3.51, "work_to_part_by_PET_MAD_J_per_m2": 2.82, "given_back_as_sides_relax_J_per_m2": {"film": 0.3, "ceramic": 0.09}, "contact_angle_degrees": 0, "metal_surface_energy_J_per_m2": 1.46, "ceramic_surface_energy_mean_of_both_faces_J_per_m2": 3.0, "first_layer_above_highest_ceramic_atom_angstrom": 2.47, "first_layer_to_nearest_ceramic_atom": {"Ce–Ta": {"least_angstrom": 2.95, "mean_angstrom": 3.16, "film_atoms": 10, "film_atoms_near_the_least": 8, "near_means_within_angstrom": 0.35}, "Ce–C": {"least_angstrom": 2.55, "mean_angstrom": 3.08, "film_atoms": 10, "film_atoms_near_the_least": 6, "near_means_within_angstrom": 0.35}}, "in_the_top_angstrom_of_a_cell_of_the_bare_face": "1 C and 2 Ta", "area_angstrom2": 104.6, "film_principal_strains": [0.0283, -0.0473], "angle_as_laid_between_film_shortest_in_plane_bond_and_face_shortest_repeat_degrees": 42.2, "k_mesh": [3, 2, 1], "crystals": ["Ta₂C is indexed in P-3m1, with a = 3.103 Å, c = 4.933 Å, as DFT relaxed it. It started from the Crystallography Open Database's entry 8101059, which PET-MAD relaxed first."], "structure_relaxed_by_PET_MAD": {"cell_angstrom": [[-9.308, 0.0, 0.0], [-3.103, -11.234, 0.0], [0.0, 0.0, 28.124]], "elements": ["Ta", "Ta", "Ta", "Ta", "Ta", "Ta", "C", "C", "C", "C", "C", "C", "Ta", "Ta", "Ta", "Ta", "Ta", "Ta", "Ta", "Ta", "Ta", "Ta", "Ta", "Ta", "C", "C", "C", "C", "C", "C", "Ta", "Ta", "Ta", "Ta", "Ta", "Ta", "Ta", "Ta", "Ta", "Ta", "Ta", "Ta", "C", "C", "C", "C", "C", "C", "Ta", "Ta", "Ta", "Ta", "Ta", "Ta", "Ta", "Ta", "Ta", "Ta", "Ta", "Ta", "C", "C", "C", "C", "C", "C", "Ta", "Ta", "Ta", "Ta", "Ta", "Ta", "Ce", "Ce", "Ce", "Ce", "Ce", "Ce", "Ce", "Ce", "Ce", "Ce", "Ce", "Ce", "Ce", "Ce", "Ce", "Ce", "Ce", "Ce", "Ce", "Ce", "Ce", "Ce", "Ce", "Ce", "Ce", "Ce", "Ce", "Ce", "Ce", "Ce", "Ce", "Ce", "Ce", "Ce", "Ce", "Ce", "Ce", "Ce", "Ce", "Ce"], "positions_angstrom": [[-6.205, -4.563, 5.564], [-3.102, -4.563, 5.564], [-7.757, -10.181, 5.564], [-9.308, -4.563, 5.564], [-4.654, -10.181, 5.564], [-10.86, -10.181, 5.564], [-7.757, -3.072, 5.5], [-4.654, -3.072, 5.5], [-9.308, -8.689, 5.5], [-1.551, -3.072, 5.5], [-6.205, -8.689, 5.5], [-3.103, -8.689, 5.5], [-6.206, -1.592, 5.847], [-3.103, -1.592, 5.847], [-7.757, -7.21, 5.847], [-9.308, -1.592, 5.847], [-4.654, -7.21, 5.847], [-10.86, -7.21, 5.847], [-7.757, -3.292, 7.819], [-4.654, -3.292, 7.819], [-9.309, -8.91, 7.819], [-1.552, -3.292, 7.819], [-6.206, -8.91, 7.819], [-3.103, -8.91, 7.819], [-6.206, -1.761, 7.987], [-3.103, -1.761, 7.987], [-7.757, -7.378, 7.987], [-9.308, -1.761, 7.987], [-4.654, -7.378, 7.987], [-10.86, -7.378, 7.987], [-7.757, -0.232, 8.174], [-4.654, -0.232, 8.174], [-9.308, -5.849, 8.174], [-1.551, -0.232, 8.174], [-6.206, -5.849, 8.174], [-3.103, -5.849, 8.174], [-6.216, -2.012, 10.182], [-3.105, -2.012, 10.183], [-7.762, -7.625, 10.181], [-9.307, -2.0, 10.16], [-4.652, -7.627, 10.186], [-10.854, -7.614, 10.162], [-7.762, -0.472, 10.39], [-4.659, -0.484, 10.375], [-9.306, -6.088, 10.391], [-1.555, -0.471, 10.38], [-6.204, -6.1, 10.383], [-3.1, -6.087, 10.38], [-7.751, -4.577, 10.524], [-4.656, -4.577, 10.527], [-9.311, -10.194, 10.515], [-1.552, -4.567, 10.519], [-6.215, -10.196, 10.517], [-3.113, -10.182, 10.513], [-7.772, -0.638, 12.557], [-4.681, -0.666, 12.534], [-9.308, -6.262, 12.566], [-1.533, -0.643, 12.523], [-6.205, -6.275, 12.551], [-3.072, -6.26, 12.529], [-7.751, -4.754, 12.761], [-4.641, -4.756, 12.755], [-9.321, -10.374, 12.754], [-1.554, -4.724, 12.746], [-6.207, -10.379, 12.739], [-3.124, -10.341, 12.739], [-6.202, -3.276, 12.864], [-3.111, -3.24, 12.873], [-7.766, -8.9, 12.833], [-9.297, -3.266, 12.772], [-4.683, -8.859, 12.868], [-10.866, -8.887, 12.769], [-18.633, -10.469, 15.342], [-12.654, -10.219, 15.324], [-12.044, -13.034, 15.391], [-15.563, -11.275, 15.211], [-14.014, -15.907, 15.327], [-10.877, -16.219, 15.328], [-17.381, -13.418, 15.624], [-16.903, -16.726, 15.253], [-10.621, -7.495, 15.4], [-16.069, -7.842, 15.5], [-8.73, -7.657, 17.493], [-13.31, -7.766, 18.114], [-11.071, -9.991, 17.594], [-15.829, -10.104, 17.657], [-13.641, -12.328, 17.619], [-11.43, -14.521, 17.695], [-18.329, -12.282, 17.968], [-16.076, -14.457, 17.807], [-14.024, -16.704, 17.939], [-18.539, -16.755, 17.604], [-18.148, -10.022, 20.314], [-13.494, -10.022, 20.314], [-11.322, -12.269, 20.314], [-15.976, -12.269, 20.314], [-13.804, -14.516, 20.314], [-11.632, -16.763, 20.314], [-18.458, -14.516, 20.314], [-16.286, -16.763, 20.314], [-11.012, -7.776, 20.314], [-15.666, -7.776, 20.314], [-8.684, -7.776, 22.624], [-13.339, -7.776, 22.624], [-11.167, -10.022, 22.624], [-15.821, -10.022, 22.624], [-13.649, -12.269, 22.624], [-11.477, -14.516, 22.624], [-18.303, -12.269, 22.624], [-16.131, -14.516, 22.624], [-13.959, -16.763, 22.624], [-18.614, -16.763, 22.624]]}, "structure_relaxed_by_DFT": {"cell_angstrom": [[-9.308, 0.0, 0.0], [-3.103, -11.234, 0.0], [0.0, 0.0, 28.124]], "elements": ["Ta", "Ta", "Ta", "Ta", "Ta", "Ta", "C", "C", "C", "C", "C", "C", "Ta", "Ta", "Ta", "Ta", "Ta", "Ta", "Ta", "Ta", "Ta", "Ta", "Ta", "Ta", "C", "C", "C", "C", "C", "C", "Ta", "Ta", "Ta", "Ta", "Ta", "Ta", "Ta", "Ta", "Ta", "Ta", "Ta", "Ta", "C", "C", "C", "C", "C", "C", "Ta", "Ta", "Ta", "Ta", "Ta", "Ta", "Ta", "Ta", "Ta", "Ta", "Ta", "Ta", "C", "C", "C", "C", "C", "C", "Ta", "Ta", "Ta", "Ta", "Ta", "Ta", "Ce", "Ce", "Ce", "Ce", "Ce", "Ce", "Ce", "Ce", "Ce", "Ce", "Ce", "Ce", "Ce", "Ce", "Ce", "Ce", "Ce", "Ce", "Ce", "Ce", "Ce", "Ce", "Ce", "Ce", "Ce", "Ce", "Ce", "Ce", "Ce", "Ce", "Ce", "Ce", "Ce", "Ce", "Ce", "Ce", "Ce", "Ce", "Ce", "Ce"], "positions_angstrom": [[-6.205, -4.563, 5.564], [-3.102, -4.563, 5.564], [-7.757, -10.181, 5.564], [-9.308, -4.563, 5.564], [-4.654, -10.181, 5.564], [-10.86, -10.181, 5.564], [-7.757, -3.072, 5.5], [-4.654, -3.072, 5.5], [-9.308, -8.689, 5.5], [-1.551, -3.072, 5.5], [-6.205, -8.689, 5.5], [-3.103, -8.689, 5.5], [-6.206, -1.592, 5.847], [-3.103, -1.592, 5.847], [-7.757, -7.21, 5.847], [-9.308, -1.592, 5.847], [-4.654, -7.21, 5.847], [-10.86, -7.21, 5.847], [-7.757, -3.292, 7.819], [-4.654, -3.292, 7.819], [-9.309, -8.91, 7.819], [-1.552, -3.292, 7.819], [-6.206, -8.91, 7.819], [-3.103, -8.91, 7.819], [-6.206, -1.761, 7.987], [-3.103, -1.761, 7.987], [-7.757, -7.378, 7.987], [-9.308, -1.761, 7.987], [-4.654, -7.378, 7.987], [-10.86, -7.378, 7.987], [-7.757, -0.232, 8.174], [-4.654, -0.232, 8.174], [-9.308, -5.849, 8.174], [-1.551, -0.232, 8.174], [-6.206, -5.849, 8.174], [-3.103, -5.849, 8.174], [-6.21, -2.003, 10.171], [-3.107, -1.995, 10.165], [-7.756, -7.62, 10.167], [-9.314, -1.992, 10.155], [-4.656, -7.616, 10.169], [-10.858, -7.614, 10.156], [-7.769, -0.459, 10.358], [-4.661, -0.464, 10.353], [-9.315, -6.078, 10.354], [-1.559, -0.454, 10.355], [-6.209, -6.08, 10.349], [-3.107, -6.075, 10.35], [-7.764, -4.557, 10.505], [-4.659, -4.549, 10.505], [-9.317, -10.176, 10.512], [-1.564, -4.55, 10.505], [-6.218, -10.166, 10.512], [-3.121, -10.165, 10.509], [-7.779, -0.624, 12.521], [-4.67, -0.63, 12.521], [-9.317, -6.244, 12.519], [-1.555, -0.617, 12.521], [-6.211, -6.234, 12.511], [-3.094, -6.238, 12.505], [-7.763, -4.73, 12.718], [-4.665, -4.723, 12.708], [-9.326, -10.363, 12.735], [-1.563, -4.725, 12.715], [-6.226, -10.338, 12.718], [-3.132, -10.33, 12.714], [-6.226, -3.225, 12.836], [-3.123, -3.21, 12.83], [-7.791, -8.847, 12.833], [-9.317, -3.236, 12.76], [-4.696, -8.814, 12.855], [-10.872, -8.856, 12.763], [-18.642, -10.606, 15.284], [-12.654, -10.232, 15.303], [-12.307, -13.036, 15.332], [-15.41, -10.938, 15.241], [-14.151, -15.922, 15.294], [-10.928, -16.257, 15.252], [-17.177, -13.418, 15.481], [-16.912, -16.601, 15.23], [-10.634, -7.489, 15.375], [-16.092, -7.587, 15.468], [-8.724, -7.702, 17.554], [-13.382, -7.732, 17.849], [-11.202, -10.046, 17.744], [-15.79, -10.164, 17.882], [-13.658, -12.343, 17.892], [-11.095, -14.319, 17.633], [-18.529, -12.237, 17.76], [-16.201, -14.42, 17.898], [-13.925, -16.519, 17.974], [-18.67, -16.669, 17.879], [-18.171, -9.979, 20.234], [-13.516, -9.979, 20.234], [-11.344, -12.226, 20.234], [-15.999, -12.226, 20.234], [-13.827, -14.472, 20.234], [-11.655, -16.719, 20.234], [-18.481, -14.472, 20.234], [-16.309, -16.719, 20.234], [-11.034, -7.732, 20.234], [-15.688, -7.732, 20.234], [-8.707, -7.732, 22.545], [-13.361, -7.732, 22.545], [-11.189, -9.979, 22.545], [-15.844, -9.979, 22.545], [-13.672, -12.226, 22.545], [-11.5, -14.472, 22.545], [-18.326, -12.226, 22.545], [-16.154, -14.472, 22.545], [-13.982, -16.719, 22.545], [-18.636, -16.719, 22.545]]}, "work_of_adhesion_is_capped": "The calculated work to part is larger than the metal's own work of cohesion, so the work of adhesion is the latter. The work to part is the interface's, and a margin of under about 0.1 J/m² doesn't settle which would break first.", "notes_on_the_results": {"warnings": ["The first layer's atoms have moved sideways against one another by 1.1 Å in rms, so that layer has turned or rearranged under the rest of the film, and the results are for that structure. In PET-MAD this placing takes 2.82 J/m² to part, against a median of 2.82 for all 16."]}, "run_times": ["search of a film's placings with PET-MAD (112 atoms): 99 s on 16 vCPUs (AMD EPYC).", "r²SCAN+rVV10 relaxation of a slab, 6 runs (40 to 112 atoms): 1,739 to 6,140 s each on 16 vCPUs (AMD EPYC, Intel Xeon).", "r²SCAN+rVV10 relaxation of a slab, 2 runs (72 atoms): 27 to 118 s each on 16 vCPUs (AMD EPYC)."]}